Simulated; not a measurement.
{"formula": "ZnGaF6", "space_group": "R-3", "property": "relaxed structure and formation energy", "method": {"name": "r²SCAN", "program": "dft", "known_error": "On oxides and halides in our tests, it missed measured formation enthalpies by 0.07 eV per atom and volumes by 1% on average. Its competing phases and elements may have used any of our builds. Put on one zero, their energies agreed within 0.13 meV per atom in nine of ten, but about one magnetic run in fifty ended in another state."}, "notes": ["A learned potential took the relaxation's first steps, and DFT finished it. No distortion of lower symmetry was looked for, except any that an order of spins or orbitals brings, so the crystal may be unstable against one.", "The hull is built from a list of measured and predicted phases of these elements, in the same method. Most of those were relaxed by a learned potential and then loosely by DFT, which in a few left the potential's cell as it was.", "The formation energy is relative to hcp Zn, α-Ga and F₂ molecules.", "Our list of phases has no other structure of this formula, so none was compared.", "By the formula's charges, its anions' p bands have holes, which r²SCAN tends to spread too far. A real crystal would probably trap those, on single anions or between two, and so have a wider gap.", "r²SCAN can choose the wrong magnetic order, or give one to a crystal that really has none."], "caution": "Some of these results are doubtful; see the notes after them.", "values": {"formation_energy_eV_per_atom": -2.347, "energy_above_hull_meV_per_atom": 82, "cohesive_energy_eV_per_atom": 3.54, "band_gap_eV": 0.09, "gap_is_direct": false, "least_direct_gap_eV": 0.24, "density_g_per_cm3": 4.43, "volume_Å3_per_atom": 11.67, "magnetic_order": "ferromagnetic", "kind_of_order_is_decided_in_this_method": false, "net_moment_μB_per_formula_unit": 1.0, "dimensions_of_bonding": 3, "is_polar": false, "nearest_neighbours_Å": {"Ga–F": 1.89, "Zn–F": 1.94}, "neighbours": {"Zn": "6 F at 1.94 Å [ZnF₆ octahedron]", "Ga": "6 F at 1.89 Å [GaF₆ octahedron]", "F": "1 Ga at 1.89 Å and 1 Zn at 1.94 Å (Ga–F–Zn 141°)"}, "shortest_distances_of_other_pairs_Å": {"Zn–Ga": 3.61}, "lowest_mixture_of_other_formulas": [{"formula": "GaF3", "space_group": "R-3c", "share_of_atoms": 0.5, "formation_energy_eV_per_atom": -2.903, "structure_is_from": "the Materials Project"}, {"formula": "ZnF2", "space_group": "P4_2/mnm", "share_of_atoms": 0.375, "formation_energy_eV_per_atom": -2.591, "structure_is_from": "the Materials Project"}, {"formula": "F2", "space_group": "C2/c", "share_of_atoms": 0.125, "formation_energy_eV_per_atom": -0.048, "structure_is_from": "the Materials Project"}], "energy_above_that_mixture_meV_per_atom": 82}, "structure": {"cell": {"a": 4.935, "c": 13.279}, "sites": [["Zn", "3a", 0, 0, 0], ["Ga", "3b", 0, 0, 0.5], ["F", "18f", 0.0046, 0.3711, 0.2486]], "relaxed_in": "r²SCAN", "before_relaxation": {"source": "a calculated one from the Alexandria database", "space_group": "R-3", "cell": {"a": 5.065, "c": 13.512}, "sites": [["Zn", "3a", 0, 0, 0], ["Ga", "3b", 0, 0, 0.5], ["F", "18f", 0.0066, 0.3761, 0.248]]}}, "notes_on_the_results": {"notes": ["Through its 6 F, Zn shares corners with 6 Ga. Through its 6 F, Ga shares corners with 6 Zn.", "The magnetic order is undecided, since the lowest states are too close to rank with confidence.", "A distortion to a lower symmetry strains the crystal by up to 2.9% and shifts atoms by up to 0.05 Å, which is averaged out in the structure that is given. Before that averaging, Zn has 6 F (4 at 1.89 and 2 at 2.04 Å).", "The band gap is indirect, from Γ to a point near k = (0.4, 0.01, 0.84). Both edges of the gap belong to the minority spin. The least direct gap within one spin lies at a point near k = (0.27, 0.09, 1.06). Here k is in the reciprocal axes of the conventional cell."]}, "run_times": {"relaxation_and_ground_state": ["The learned potential PET-MAD, first guess at the structure, which DFT may not use (8 atoms): 8 s on 4 vCPUs (AMD EPYC).", "r²SCAN single point, 8 runs (8 atoms): from 8 s (100 k-points, spin-polarised) to 22 s (8×8×8 k-mesh, spin-polarised, light settings) on 4 vCPUs (Intel Xeon), summing to 2.0 min.", "r²SCAN single point, 11 runs (spin-polarised): from 5 s (8 atoms, 6×6×6 k-mesh, light settings) to 36 s (16 atoms, 512 k-points) on 16 vCPUs, summing to 2.7 min.", "r²SCAN relaxation, 5 runs (spin-polarised): from 10 s (8 atoms, 432 k-points, 6 steps) to 3.2 min (32 atoms, 112 k-points, 12 steps) on 16 vCPUs, summing to 7.0 min.", "r²SCAN single point with band energies, 3 runs (8 atoms, 900 k-points, spin-polarised): from 12 s (bands at 67 k-points) to 32 s (bands at 563 k-points) on 16 vCPUs, summing to 58 s.", "Together these used 3.0 vCPU-hours."]}}